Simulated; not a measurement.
{"formula": "BeAl2SiN4", "space_group": "I-42m", "property": "point defect", "of": {"defect": "B on Si's site"}, "method": {"name": "r²SCAN supercell at one k-point, searched from several starting structures in PBEsol, corrected for its size, and set against HSE06's band edges", "program": "VASP 6.6.1, with our DFT code for the band edges and the permittivity, and pydefect 0.10.1 for the correction", "known_error": "Twenty-four acceptors' levels were 0.26 eV from measured ones on average, and mostly too deep; formation energies were 0.5 eV off for Schottky and Frenkel pairs, nearly all in halides, and a like calculation of neutral oxygen vacancies was 0.8 eV off."}, "notes": ["Charges from +3 to −1 were calculated, in a supercell of 96 atoms whose images lie 9.9 Å apart. There, at one mean-value k-point, away from Γ, VASP relaxed 18 defect structures with PBEsol, and then, with r²SCAN, the best at each charge that the defect held. A relaxation stops, often at its first step in the second functional, once it is predicted to gain under 4 meV more in the first or 8 meV in the second, and that gain is counted. One that runs out of steps may have up to 50 meV left. The size correction (after Kumagai and Oba) uses a static permittivity of 8.1 to 8.8 by axis.", "Aligned by the mean electrostatic potential, HSE06's valence-band top lies 0.69 eV below r²SCAN's, and its conduction-band bottom 0.03 eV below r²SCAN's, whose gap is 4.03 eV with the supercell's settings. Unless it is said below, a deep level stays put while those edges move, so its depth changes by that edge's shift.", "The remaining notes are on the crystal's structure and ground state.", "The gap in r²SCAN is typically 20 to 30% too narrow, by our tests."], "caution": "Some of these results are doubtful; see the notes after them.", "values": {"host_band_gap_eV": 4.69, "stable_charges": [2, 0, -1], "transition_levels": [{"charges": "+2/0", "above_valence_band_eV": 0.88, "below_conduction_band_eV": 3.81}, {"charges": "0/-1", "above_valence_band_eV": 1.77, "below_conduction_band_eV": 2.92}], "formation_energy_with_fermi_level_at_valence_band_top_eV": {"+3": 1.97, "+2": 1.45, "+1": 2.63, "0": 3.2, "-1": 4.97}, "formation_energy_with_fermi_level_in_mid_gap_eV": 2.63, "growth_for_these_energies": {"favours_the_defect": "most", "chemical_potentials_from_elements_at_0_K_eV": {"B": -1.73, "Si": -2.19}, "in_equilibrium_with": ["the phases into which the crystal would decompose, in its place", "N₂ gas at 1000 K and 1 bar", "solid BeSiN₂ from the Materials Project", "solid BN from the Materials Project", "solid Be₃N₂ from the Materials Project"]}, "unpaired_electrons": {"+2": 1, "0": 1, "-1": 0}, "capture_of_a_carrier": {"charge_before": 0, "captures": "electron", "zero_phonon_line_eV": 2.92, "relaxation_energy_eV": 1.51, "mean_phonon_energy_meV": 60, "huang_rhys_factor": 25.2, "classical_barrier_to_nonradiative_capture_eV": 0.33, "emission_peak_if_radiative_eV": 1.42, "emission_width_at_300_K_eV": 0.78}}, "structure": {"cell": {"a": 4.22, "c": 8.446}, "sites": [["Be", "2a", 0, 0, 0], ["Al", "4d", 0, 0.5, 0.25], ["Si", "2b", 0, 0, 0.5], ["N", "8i", 0.2435, 0.2435, 0.3831]], "relaxed_in": "r²SCAN", "starting_structure": "a calculated one from the Alexandria database"}, "ground_state": {"method": "r²SCAN", "program": "our DFT code", "energy_above_hull_meV_per_atom": 50, "magnetic_order": "none"}, "notes_on_the_results": {"notes": ["The level (+2/0) takes more than one electron at once (negative U), and there the charge +1 lies 0.30 eV higher.", "At a charge of −1, it has 4 N at 1.65 Å, where Si had 4 N at 1.76 Å. At a charge of 0, with one unpaired electron and 69% of the atoms' spin on one N, it has 3 N at 1.49 to 1.53 Å, where Si had 4 N at 1.76 Å (of which 1 N is now 2.64 Å away), and lies 0.5 Å off the site. At a charge of +2, with one unpaired electron and 71% of the atoms' spin on two N, it has 4 N at 1.52 to 1.60 Å, where Si had 4 N at 1.76 Å, and lies 0.3 Å off the site, and 2 N atoms have moved 0.8 Å off their sites, and two N have formed a bond of 1.41 Å.", "These energies put the crystal 50 meV per atom above its competing phases of other formulas, so it is taken as level with them, which narrows the chemical potentials' range or fixes them.", "At a charge of 0 the defect can capture an electron from the conduction-band bottom, which frees 2.92 eV. The atoms then move, by 2.9 amu^½ Å in mass-weighted distance, and give 1.51 eV to phonons, so the emission peaks at 1.42 eV. Of that relaxation, 0.22 eV is the correction for the cell's size, mostly for the ions' polarisation beyond it. The motion and its forces are only those within the cell. By the forces that set off that motion, the phonons' mean energy is 60 meV, and so the Huang–Rhys factor is 25. That makes the band 0.71 eV wide at half its height in the cold, and 0.78 eV at 300 K. The two states' parabolas cross 0.33 eV up, which is the classical barrier to capture without light. Any error in HSE06's gap passes into these energies. Stiff modes rule the phonons' mean energy, so the Huang–Rhys factor is a lower bound. In our tests in GaN, this method's emission peaks were 0.15 to 0.9 eV too low.", "N₂ is taken as no richer than at 1000 K and 1 bar, and all else is at 0 K. No growth is in equilibrium with so unstable a crystal. Its own atoms' chemical potentials are on average 0.05 eV higher than those that are used, and one element's may be many times that, which would shift the formation energies, but not the levels.", "The size correction reaches 1.5 eV, so the energy at a charge of +3 is less sure. Only the nearest neighbours are listed, so longer bonds may be left out. HSE06 often makes so wide a gap too narrow, by a few tenths of an eV or, in the widest, by over 2 eV, so levels may lie further from one edge or both than is given, and one just inside the true gap may be missed. The edges' error also passes into the formation energies of charged states, and of those with a shallow or localised carrier."]}, "run_times": {"this_property": ["Our DFT code, r²SCAN single point (8 atoms, 128 k-points): 5 s on 4 vCPUs (Intel Xeon 6975P-C).", "Our DFT code, HSE06 single point with band energies (8 atoms, 75 k-points, bands at 1 k-point): 6 s on 16 vCPUs (Intel Xeon Platinum 8488C).", "Our DFT code, r²SCAN single point with band energies (8 atoms, 245 k-points, bands at 4 k-points): 7 s on 4 vCPUs (Intel Xeon Platinum 8259CL).", "Our DFT code, r²SCAN DFPT Γ-point phonons, permittivity and Born charges with their ground state (8 atoms, 128 k-points, further k-points of its own for the field's response): 20 s on 4 vCPUs (Intel Xeon Platinum 8124M).", "pydefect, finite-size charge corrections, 25 runs: 2 to 4 s each on 4 vCPUs, summing to 56 s.", "Its runs, timed or not, include those on the perfect crystal, and any on an element, but not those behind its hull of competing phases."]}}